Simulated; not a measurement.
{"formula": "KCu(HSeO3)2Cl", "space_group": "P2/c", "property": "relaxed structure and formation energy", "method": {"name": "r²SCAN+U (U = 3 eV on Cu)", "program": "dft", "known_error": "On oxides, oxysalts and halides of mono- and divalent Cu in our tests, each left out of the fit of its elements' energies, it missed measured formation enthalpies by 0.02 eV per atom on average. Its competing phases and elements may have used any of our builds. Put on one zero, their energies agreed within 0.13 meV per atom in nine of ten, but about one magnetic run in fifty ended in another state."}, "notes": ["A learned potential took the relaxation's first steps, and DFT finished it. No distortion of lower symmetry was looked for, except any that an order of spins or orbitals brings, so the crystal may be unstable against one.", "The hull is built from a list of measured and predicted phases of these elements, in the same method. Most of those were relaxed by a learned potential and then loosely by DFT, which in a few left the potential's cell as it was.", "The energies of the metals with a U, and of O₂, F₂ and Cl₂, each have a shift that is fitted to measured formation enthalpies.", "A label such as O1 counts that element's sites, in the structure's order.", "Our list of phases has no other structure of this formula, so none was compared.", "In our tests on ten oxides and oxychlorides of divalent Cu, the gap in r²SCAN with a U missed measured ones by 0.4 eV on average, and was from 1.0 too narrow to 0.4 too wide.", "r²SCAN+U can choose the wrong magnetic order, or give one to a crystal that really has none."], "caution": "Some of these results are doubtful; see the notes after them.", "structure": {"cell": {"a": 6.254, "b": 5.872, "c": 10.516, "beta": 100.81}, "sites": [["K", "2e", 0, 0.163, 0.25], ["Cu", "2f", 0.5, 0.5058, 0.25], ["H", "4g", 0.0716, 0.3372, 0.594], ["Se", "4g", 0.297, 0.3024, 0.9812], ["Cl", "2f", 0.5, 0.9435, 0.25], ["O", "4g", 0.0332, 0.2062, 0.9157], ["O", "4g", 0.2374, 0.4436, 0.1125], ["O", "4g", 0.3173, 0.4727, 0.382]], "relaxed_in": "r²SCAN+U (U = 3 eV on Cu)", "before_relaxation": {"source": "a calculated one from the Open Quantum Materials Database", "space_group": "P2/c", "cell": {"a": 6.211, "b": 5.722, "c": 10.522, "beta": 100.96}, "sites": [["K", "2e", 0, 0.1695, 0.25], ["Cu", "2f", 0.5, 0.4976, 0.25], ["H", "4g", 0.0755, 0.3321, 0.5941], ["Se", "4g", 0.3012, 0.2969, 0.9812], ["Cl", "2f", 0.5, 0.9553, 0.25], ["O", "4g", 0.0333, 0.1961, 0.9132], ["O", "4g", 0.2361, 0.4501, 0.112], ["O", "4g", 0.3202, 0.4644, 0.3826]]}}, "values": {"formation_energy_eV_per_atom": -1.149, "energy_above_hull_meV_per_atom": 0, "band_gap_eV": 2.16, "gap_is_direct": false, "least_direct_gap_eV": 2.17, "density_g_per_cm3": 3.45, "volume_Å3_per_atom": 14.59, "magnetic_order": "antiferromagnetic", "kind_of_order_is_decided_in_this_method": true, "net_moment_μB_per_formula_unit": 0.0, "dimensions_of_bonding": 3, "is_polar": false, "nearest_neighbours_Å": {"H–O": 1.0, "Se–O": 1.7, "Cu–O": 1.97, "Cu–Cl": 2.57, "K–O": 2.76}, "neighbours": {"K": "6 O (2 at 2.76, 2 at 2.80 and 2 at 2.85 Å) and 2 Cl at 3.38 Å [2 more O at 3.57 Å]", "Cu": "4 O (2 at 1.97 and 2 at 2.01 Å) and 1 Cl at 2.57 Å [CuO₄Cl square pyramid]", "H": "1 O at 1.00 Å, facing 1 O at 1.64 Å (O–H···O 178°)", "Se": "3 O (1 at 1.70, 1 at 1.71 and 1 at 1.76 Å) [SeO₃ trigonal pyramid]", "Cl": "1 Cu at 2.57 Å and 2 K at 3.38 Å", "O1": "1 H at 1.00 Å, 1 Se at 1.76 Å and 1 K at 2.76 Å", "O2": "1 H at 1.64 Å (bonded to another atom), 1 Se at 1.71 Å, 1 Cu at 2.01 Å (Se–O–Cu 113°) and 1 K at 2.80 Å", "O3": "1 Se at 1.70 Å, 1 Cu at 1.97 Å (Se–O–Cu 118°) and 1 K at 2.85 Å"}, "shortest_distances_of_other_pairs_Å": {"K–Cu": 3.72, "K–Se": 3.75}, "lowest_mixture_of_other_formulas": [{"formula": "Cu(HSeO3)2", "space_group": "P2_1/c", "share_of_atoms": 0.846, "formation_energy_eV_per_atom": -0.941, "structure_is_from": "the Materials Project"}, {"formula": "KCl", "space_group": "Fm-3m", "share_of_atoms": 0.154, "formation_energy_eV_per_atom": -2.226, "structure_is_from": "the Materials Project"}], "energy_above_that_mixture_meV_per_atom": -10}, "notes_on_the_results": {"notes": ["Through its 1 Cl and 4 O, Cu shares corners with 4 Se. Through its 3 O, Se shares corners with 2 Cu. That count leaves out K.", "The formation energy is relative to bcc K, Cu's fitted energy, H₂ molecules, trigonal Se, Cl₂'s fitted energy and O₂'s fitted energy.", "Occupations of the d shells' natural orbitals, out of 1 for each spin, with U = 3 eV on Cu: Cu, majority 1.00 × 3, 0.99 × 2 and minority 1.00 × 3, 0.99, 0.31.", "The electrons with a U may settle in several states, and this is the lowest that a search found in this cell.", "The band gap is indirect, from the zone-boundary point k = (0.5, 0.5, 0) to the zone-boundary point k = (0.5, 0, −0.5). The least direct gap lies at the zone-boundary point k = (0.5, 0.5, −0.5). Here k is in the reciprocal axes of the conventional cell."]}, "run_times": {"relaxation_and_ground_state": ["The learned potential PET-MAD, first guess at the structure, which DFT may not use (26 atoms): 20 s on 4 vCPUs (AMD EPYC).", "r²SCAN+U single point, 12 runs (26 atoms): from 14 s (18 k-points, light settings) to 44 s (24 k-points, spin-polarised, light settings) on 4 vCPUs (Intel Xeon), summing to 6.6 min.", "r²SCAN+U single point, 12 runs (spin-polarised): from 9 s (52 atoms, 12 k-points, light settings) to 64 s (26 atoms, 120 k-points) on 16 vCPUs, summing to 4.5 min.", "r²SCAN+U search for the lowest filling of the orbitals, 2 runs (26 atoms, 8 k-points, spin-polarised, light settings): 30 to 32 s each on 4 vCPUs (Intel Xeon).", "r²SCAN+U relaxation (26 atoms, 24 k-points, spin-polarised, 8 steps): 24 s on 16 vCPUs (Intel Xeon).", "r²SCAN+U single point with band energies, 2 runs (26 atoms, 120 k-points, spin-polarised): 68 s (bands at 34 k-points) and 1.8 min (bands at 86 k-points) on 16 vCPUs (Intel Xeon).", "Together these used 2.6 vCPU-hours."]}}